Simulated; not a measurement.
{"formula": "CsNiPO4·6H2O", "space_group": "F-43m", "property": "magnetic ground state among collinear orders", "method": {"name": "r²SCAN+U (U = 2.4 eV on Ni)", "program": "dft", "known_error": "On oxides and halides with a U in our tests, it told rightly whether a magnet has a net moment or is an antiferromagnet in 158 of 184, missed measured ordered moments by 0.3 μB on average, and gave an order to 10 of 11 that really have none. Its competing phases and elements may have used any of our builds. Put on one zero, their energies agreed within 0.13 meV per atom in nine of ten, but about one magnetic run in fifty ended in another state."}, "notes": ["The moments are spins alone, and a site's is that within a sphere whose radius is about 0.4 of its atom's shortest bond.", "In our tests on oxides of divalent Mn or Ni, the gap in r²SCAN with a U was mostly too narrow, by up to 1.8 eV."], "caution": "Some of these results are doubtful; see the notes after them.", "values": {"magnetic_order": "ferromagnetic", "kind_of_order_is_decided_in_this_method": false, "net_moment_μB_per_formula_unit": 2.0, "magnetisation_T": 0.093, "site_moments_μB": {"Ni": 1.76}, "list_of_orders": [{"order": "spins opposed in 2/3 of the Ni–Ni pairs at 7.07 Å", "energy_meV_per_magnetic_atom": 0.0}, {"order": "spins opposed in half of the Ni–Ni pairs at 7.07 Å", "energy_meV_per_magnetic_atom": 0.0}, {"order": "parallel spins", "energy_meV_per_magnetic_atom": 0}, {"order": "no moments", "energy_meV_per_magnetic_atom": 3079}]}, "structure": {"cell": {"a": 9.995}, "sites": [["Cs", "4a", 0, 0, 0], ["Ni", "4c", 0.25, 0.25, 0.25], ["H", "48h", 0.1917, 0.1917, 0.5103], ["P", "4b", 0.5, 0.5, 0.5], ["O", "16e", 0.5893, 0.5893, 0.5893], ["O", "24g", 0.0446, 0.25, 0.25]], "relaxed_in": "r²SCAN+U (U = 2.4 eV on Ni)", "starting_structure": "a calculated one from the Materials Cloud three-dimensional crystals database, as copied in the data set Massive Atomic Diversity"}, "ground_state": {"method": "r²SCAN+U", "program": "dft", "energy_above_hull_meV_per_atom": 0}, "notes_on_the_results": {"notes": ["By their coarse meshes of k-points, the list's energies can be several meV off.", "In a separate calculation of its elastic constants at 0 K, a strain lowered the structure's energy, so it came out mechanically unstable. These values are for it undistorted.", "The magnetic order is undecided, since the lowest states are too close to rank with confidence. One of them has opposed spins and no net moment, and the values are for another. The spins lie 7.1 Å or more apart and hardly couple, so they would be paramagnetic at all but the lowest temperatures.", "This is the lowest state found from four collinear starts. The list's distances and energies, per Ni, are from rougher runs with fewer k-points, on the structure relaxed from parallel spins. With the full k-points, and relaxed only where that promised a gain, the best other state lies within 0.1 meV per Ni of it. The gap depends on the order: in r²SCAN+U and on the same k-points, another state, with opposed spins and no net moment, has a gap that is 0.05 eV wider. In the rougher runs, an opposed order at 0.0 meV per Ni has a gap in r²SCAN+U that is 0.12 eV wider than parallel spins'. In the list, the state at +3079 is a metal."]}}